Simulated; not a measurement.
{"formula": "SrCaPd", "space_group": "P2_1/c", "property": "optical response and colour of a metal", "method": {"name": "r²SCAN", "program": "dft", "known_error": "In our tests on 21 metals, its reflectance near 633 nm missed the measured one by 4 percentage points in the median, but by 19 to 28 in copper, TiN and AuAl₂, and in an earlier test by 38 in VN."}, "notes": ["The spectrum is that of independent particles, without local fields or spin–orbit coupling. The free electrons' damping isn't calculated, but taken as 0.1 eV. The transitions between bands are smeared by 0.1 eV, and their lifetimes, which would smooth peaks and dips, are left out.", "A reflectance is a flat surface's at normal incidence, and the colour is that of its mirror reflection in daylight. They and ε are means over polarisations. The film is free-standing and has that mean ε, and the sunlight is AM1.5G. The sphere is far smaller than the wavelength, and a value for a range is a mean over photon energy. The dip is the lowest clear local minimum from 390 to 750 nm, and its place is only rough.", "The lowest plasmon is taken as the first energy at which ε₁ rises through zero with an ε₂ under 2, or under 5 if that zero is sharp. The strongest peak of energy loss can lie far higher."], "caution": "The crystal's structure or ground state is in some doubt; see the notes after the results.", "structure": {"cell": {"a": 7.544, "b": 6.649, "c": 8.019, "beta": 108.66}, "sites": [["Sr", "4e", 0.1228, 0.1445, 0.3492], ["Ca", "4e", 0.419, 0.6623, 0.31], ["Pd", "4e", 0.1835, 0.5765, 0.5284]], "relaxed_in": "r²SCAN", "starting_structure": "a calculated one from the Alexandria database"}, "values": {"unscreened_plasma_energy_of_free_electrons_eV": 2.59, "least_unscreened_plasma_energy_over_polarisations_eV": 2.45, "polarisation_of_plasmon_and_onset": "none, as they are those of the mean ε", "lowest_plasmon_eV": 6.63, "interband_onset_eV": null, "reflectance_percent": {"450 nm": 37, "550 nm": 55, "633 nm": 62, "650 nm": 63}, "permittivity_at_633_nm": {"ε1": -6.9, "ε2": 7.8}, "dip_in_reflectance": {"wavelength_nm": 410, "reflectance_percent": 35}, "interband_ε2": {"0.5 eV": 62, "0.75 eV": 47, "1 eV": 29, "1.25 eV": 20, "1.5 eV": 15, "2 eV": 7.4, "3 eV": 5.1, "5 eV": 2.6}, "plasmonic_quality_−ε1/ε2_at_633_nm": 0.89, "colour_CIELAB": {"L*": 79, "a*": 1, "b*": 18, "C*": 18}, "sunlight_absorbed_by_an_opaque_piece_percent": 40, "daylight_through_a_10_nm_film_percent": 53, "width_of_hyperbolic_range_eV": 0.0, "absorption_of_a_small_sphere_in_water_um2_per_um3": {"400 to 700 nm": 40, "700 to 1350 nm": 7.2}, "mean_interband_ε2_from_800_to_2500_nm": 32}, "ground_state": {"method": "r²SCAN", "program": "dft", "energy_above_hull_meV_per_atom": 25, "magnetic_order": "none"}, "notes_on_the_results": {"notes": ["The DFT code found the electrons' ground state again for the spectrum, with its own PAW datasets, at the structure that an earlier build had relaxed. The spectrum's ε₁ includes, at each photon energy, the part from the empty bands above those that are summed, and from the atoms' cores where their datasets allow that.", "The free electrons' plasma energy is 2.59 eV (2.7 along b, 2.6 at 40° from a and 2.5 at 21° from c). With the transitions between bands, the lowest plasmon lies at 6.63 eV, where the mean ε₁ rises through zero and ε₂, with the free electrons' part, is 1.9.", "The mean ε₂ of the transitions between bands is already over 1 at 0.3 eV, the lowest energy that is looked at, so no onset is given. A clear window, in which it stays under 1 just above the plasmon, is looked for only where the plasmon lies under 5 eV.", "At 633 nm, depending on the polarisation, the reflectance runs from 60 to 67%, a contrast of 7 points.", "The absorption of a small sphere of it in water has no strong, clear peak between 0.5 and 5 eV, but rises to 104 μm² per μm³ by 5 eV. The sphere's plasmon needs ε₁ near −3.5 and a small ε₂.", "From 6.17 eV to 7.24 eV, ε₁ is negative for one polarisation and positive for another, and that is the widest of several such stretches. But to count as hyperbolic it has to be larger in size than ε₂ in both, and no such range is 0.05 eV wide. Within that stretch it comes nearest at 7.00 eV, where ε is −0.36 + 1.9i nearly perpendicular to the ab plane and 0.24 + 1.7i at 7° from a.", "ε₁ only grazes zero at the plasmon of 6.63 eV, so a small change in ε₁ would remove that crossing. At energies just above the plasmon it stays under 0.01, and it turns negative again at 6.65 eV. Its widest positive stretch after that is from 8.69 eV to the spectrum's end, at 24.00 eV.", "The remaining notes are on the crystal's structure and ground state.", "Learned potentials relaxed some other structures of this formula and put them higher, and DFT didn't calculate them, so one may still be lower."]}, "run_times": {"this_property": ["r²SCAN single point with independent-particle optics (12 atoms, 168 k-points, 164 empty bands, k·p interpolation between 84 of the k-points): 1.8 min on 16 vCPUs (Intel Xeon)."]}}